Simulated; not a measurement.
{"material": "anatase TiO₂ with 1 Sr for Ti and 2 Ta for Ti in 8 formula units, in the lowest arrangement found, stress-free", "wanted": "its permittivity, soft modes and gap, as a capacitor's dielectric", "series": ["anatase TiO₂ with 1 Sr for Ti in 8 formula units, made neutral, in the lowest arrangement found, stress-free: what makes it neutral changes", "anatase TiO₂ with 1 M for Ti and 2 Ta for Ti in 8 formula units, in the lowest arrangement found, stress-free: M changes", "anatase TiO₂ with 1 Sr for Ti and 2 M for Ti in 8 formula units, in the lowest arrangement found, stress-free: M changes", "anatase TiO₂ with n times 1 Sr for Ti and 2 Ta for Ti, in the lowest arrangement found, stress-free: the share changes"], "method": "Plane-wave PAW DFT in VASP 6.6.1 (a patched build, r10), at 0 K and without spin, in a neutral periodic cell, Ti₅SrTa₂O₁₆. It has a cutoff of 600 eV, mostly the GW potentials, a correction for Pulay stress, and 8 k-points, moved a quarter of a step off Γ. The learned potential PET-MAD relaxed all 6 distinct arrangements of the added and missing atoms. It then searched for distortions from 190 shaken starts, and PBEsol relaxed its lowest 6 minima and went on from the lowest. The arrangements had two searches, of which the second and longer favoured symmetric ones, and replaced the first only if PBEsol put it 3 meV per formula unit lower. Each functional relaxed the atoms and the lattice itself, and went on downhill wherever a vibration at Γ was unstable, alone or with a strain, whose stiffness was taken from the learned potential. So only distortions with this cell's period were tried. Force constants are by central differences: along all 69 directions in PBEsol, and along the soft and polar ones (22 in r²SCAN+rVV10 and 23 in the LDA) in the others, with PBEsol's between the rest. Optical permittivities and Born charges are by perturbation theory, which VASP doesn't have for meta-GGAs. So each permittivity that is labelled r²SCAN+rVV10 has that functional's structure and forces, but PBEsol's optical part and Born charges on that structure. For fields of 1 MV/cm, the atoms are relaxed at fixed strain under the field's forces on their zero-field Born charges, with the symmetry that the field leaves. Gaps are on a finer mesh through Γ. A hybrid's is for the r²SCAN+rVV10 structure, as PBEsol's gap there plus the hybrid's change from it on a coarse mesh. The dielectric-dependent hybrid is PBE0 with its share of exact exchange set to 1 over PBEsol's mean optical permittivity there.", "definitions": "Permittivities are relative and at fixed strain, for one domain with classical ions at 0 K, and have no part from moving walls, hopping defects or carriers. a, b and c are the conventional axes of the ideal anatase structure, as this cell deforms them. Where it shears them, values along a, b and c are along the three perpendicular directions that lie nearest to them. A mean is a third of the trace. A numerical range is for every force constant being 0.1 eV/Å² stiffer or softer, and a permittivity is given as over a value where a direction that carries a dipole is too flat to resolve. The permittivity between two fields is the change in electric displacement over the change in field, each applied to the relaxed cell. An axis's soft mode is the lowest transverse vibration that gives at least a tenth of the ions' permittivity along it, or else the one that gives most. Where several give about a tenth, a slight change in the forces can change which that is. A negative frequency is an imaginary one. A polar distortion is one that allows a polarisation which the ions on their ideal sites wouldn't, and may be only a dopant's off-centring. Shifts are from the nearest ideal sites, less the anions' mean shift. Their polarisation has no part from the electrons, and includes that of the atoms that move around a dopant or vacancy, which isn't ferroelectricity. Space groups hold within 0.012 Å, and coordinations are Hoppe's effective ones. A cell's framework is the bonds of the cations on Ti's sites, up to 1.3 times each one's mean length. The cell counts as its phase while it keeps most of the ideal framework's bonds, gains few others, and keeps roughly its shape, so it may be tilted, distorted, or rebuilt around a dopant.", "known_errors": ["Against measurements, where the first method is judged by marks that were set beforehand. In these checks alone, a cell with any polar distortion counts as having a 1/ε of 0, since none of the measured crystals is ferroelectric.", "1/ε of rutile, anatase, SnO₂ and GeO₂ at room temperature, in r²SCAN+rVV10, PBEsol and the LDA: 7 values are off by a mean 27%, 31% and 21%, or with signs −23%, −31% and −19% (mark 20%). That misses.", "1/ε of rutile, titanates and BaZrO₃ under 50 K, in r²SCAN+rVV10, PBEsol and the LDA: 6 values are off by a mean 32%, 49% and 31%, or with signs −27%, −49% and −2.7% (mark 20%). That misses.", "1/ε between undoped oxides or their axes, in r²SCAN+rVV10, PBEsol and the LDA: 20 changes are off by 23%, 24% and 26% of their mean size (mark 50%); the sign is right in 20, 20 and 20 of 20 (mark 80%). That passes. Scored again afterwards, with each polar cell's own permittivity: 20 changes are off by 24%, 26% and 26% of their mean size; the sign is right in 20, 19 and 20 of 20.", "1/ε with doping or alloying, in rutile, perovskites and MgO, where Al in rutile has only a sign, in r²SCAN+rVV10, PBEsol and the LDA: 7 changes are off by 132%, 122% and 136% of their mean size (mark 50%); the sign is right in 8, 5 and 7 of 10 (mark 80%). That misses. Scored again afterwards, with each polar cell's own permittivity: 7 changes are off by 62%, 72% and 63% of their mean size; the sign is right in 8, 6 and 7 of 10.", "SrTiO₃'s permittivity between ±1 MV/cm at room temperature, from a fit that is probably extrapolated, and which of two directions in rutile a field lowers more, in r²SCAN+rVV10, PBEsol and the LDA: 1 value is off by 39%, 54% and 17%, or with signs 39%, 54% and 17% (mark 30%); the sign is right in 1, 1 and 1 of 1 (mark 100%). That misses.", "Undoped oxides' soft modes at room temperature, in r²SCAN+rVV10, PBEsol and the LDA: 11 values are off by a mean 17%, 27% and 15%, or with signs −14%, −27% and −9% (mark 15%). That misses.", "Undoped oxides' lattice constants at room temperature, in r²SCAN+rVV10, PBEsol and the LDA: 12 values are off by a mean 0.2%, 0.3% and 1.2%, or with signs −0.2%, −0.3% and −1.2% (mark 0.5%). That passes.", "Undoped oxides' optical permittivity, which for the first method is PBEsol's on its structure, in r²SCAN+rVV10, PBEsol and the LDA: 7 values are off by a mean 15%, 16% and 15%, or with signs 15%, 16% and 15% (mark 10%). That misses.", "Undoped oxides' gaps, mostly optical ones, in HSE06, the dielectric-dependent hybrid, r²SCAN+rVV10, PBEsol and the LDA: 18 values are off by a mean 8%, 6%, 29%, 42% and 40%, or with signs −2.6%, 3.0%, −29%, −42% and −40% (mark 10%); 11 changes are off by 38%, 20%, 38%, 48% and 43% of their mean size (mark 50%); the sign is right in 10, 11, 10, 9 and 10 of 11 (mark 80%). That passes.", "A ferroelectric cell's permittivity is that of one frozen domain. So a dopant or strain that makes it more polar can lower it here, and yet raise it at room temperature, by bringing the Curie point nearer. No such permittivity has a check against measurements.", "A finer k-mesh moved a soft mode's force constant by up to 0.1 eV/Å² in rutile, anatase and SrTiO₃, which is about 3% of a permittivity of 100, and 30% of one of 1,000. Equivalent axes can differ by as much. Four cases were repeated whole on finer meshes, which moved their gaps by under 1%.", "In the first 63 repeats in Quantum ESPRESSO, with other potentials, PBEsol's 1/ε differed by a median 3%. Soft crystals differed more: KTaO₃'s permittivity was about 330 here and 2,500 there, and BaO's 109 and 75.", "A doped cell is one arrangement, and not an average over them. So the arrangement, and the cell's shape, can decide the sign of a change, and of a trend with the share.", "The learned potential slightly favours polar forms. Of the first 135 cells that were searched again from another seed, two ended lower, by 1 and 4 meV per formula unit. "], "doubts": ["Some of these results are doubtful; see the notes after them."], "static_permittivity_along_a_b_c": {"r²SCAN+rVV10": [32.7, 57.8, 24.0], "PBEsol": [35.7, 63.0, 26.2], "LDA": [34.1, 48.6, 22.6]}, "mean_static_permittivity": {"r²SCAN+rVV10": 38.2, "PBEsol": 41.6, "LDA": 35.1}, "principal_static_permittivities": {"r²SCAN+rVV10": [22.8, 32.6, 59.1], "PBEsol": [23.4, 35.6, 65.8], "LDA": [22.3, 34.1, 48.8]}, "optical_permittivity_along_a_b_c": {"PBEsol on the r²SCAN+rVV10 structure": [5.69, 5.7, 5.27], "PBEsol": [5.67, 5.64, 5.26], "LDA": [5.84, 5.75, 5.34]}, "along b (the most polarisable axis in PBEsol)": {"static_permittivity's_numerical_range": {"r²SCAN+rVV10": [56.0, 60.9], "PBEsol": [60.7, 66.6], "LDA": [47.4, 49.8]}, "permittivity_between_fields_of_±1_MV_per_cm": {"r²SCAN+rVV10": 60.5, "PBEsol": 85.9, "LDA": 48.1}, "polarisation_gained_in_each_field_uC_per_cm2": {"r²SCAN+rVV10": [5.75, 4.78], "PBEsol": [9.18, 5.86], "LDA": [4.37, 3.97]}, "energy_stored_in_each_field_J_per_cm3": {"r²SCAN+rVV10": [3.01, 2.34], "PBEsol": [5.12, 3.02], "LDA": [2.19, 1.94]}}, "soft_mode_along_a_b_c_per_cm": {"r²SCAN+rVV10": [246, 112, 337], "PBEsol": [234, 93, 253], "LDA": [237, 117, 256]}, "its_share_of_the_ions'_permittivity": {"r²SCAN+rVV10": [0.15, 0.3, 0.12], "PBEsol": [0.13, 0.17, 0.14], "LDA": [0.16, 0.25, 0.15]}, "the_cell's_lowest_and_highest_optical_vibration_per_cm": {"PBEsol": [41, 922]}, "gap_eV": {"r²SCAN+rVV10": 2.56, "PBEsol": 2.14, "LDA": 2.19, "HSE06": 3.68, "dielectric-dependent hybrid": 3.79}, "dielectric-dependent_hybrid's_share_of_exact_exchange": 0.18, "space_group": {"r²SCAN+rVV10": "P1, with a polar distortion", "PBEsol": "P1, with a polar distortion", "LDA": "P1, with a polar distortion"}, "a_b_c_A": {"r²SCAN+rVV10": [3.778, 3.81, 10.566], "PBEsol": [3.788, 3.831, 10.518], "LDA": [3.737, 3.775, 10.495]}, "angles_deg": {"r²SCAN+rVV10": [90.7, 88.6, 89.8], "PBEsol": [90.2, 89.0, 89.8], "LDA": [91.1, 88.4, 89.8]}, "volume_per_formula_unit_A3": {"r²SCAN+rVV10": 38.0, "PBEsol": 38.16, "LDA": 36.99}, "mean_polar_shift_of_Ti_along_a_b_c_A": {"r²SCAN+rVV10": [0.007, -0.003, -0.086], "PBEsol": [0.007, -0.015, -0.084], "LDA": [0.003, 0.005, -0.09]}, "polarisation_of_the_ions'_shifts_by_formal_charges_uC_per_cm2": {"r²SCAN+rVV10": 10.4, "PBEsol": 10.2, "LDA": 11.1}, "what_explains_them_in_r²SCAN+rVV10": {"by_element": {"Ti": {"mean_bond_A": 1.932, "shortest_bond_A": 1.744, "coordination": 5.5, "largest_shift_A": 0.33, "mean_PBEsol_born_charge_along_a_b_c_e": [5.86, 6.05, 5.28]}, "Ta": {"mean_bond_A": 1.974, "shortest_bond_A": 1.902, "coordination": 5.9, "largest_shift_A": 0.24, "mean_PBEsol_born_charge_along_a_b_c_e": [7.67, 7.24, 6.52]}, "Sr": {"mean_bond_A": 2.406, "shortest_bond_A": 2.31, "coordination": 5.7, "largest_shift_A": 0.2, "mean_PBEsol_born_charge_along_a_b_c_e": [2.43, 2.56, 2.82]}, "O": {"largest_shift_A": 0.84, "mean_PBEsol_born_charge_along_a_b_c_e": [-2.94, -2.95, -2.64]}}, "framework's_bonds": {"ideal": 48, "lost": 1, "new": 0}, "valence_edge": {"over_the_mean_potential_at_the_oxygen_cores_eV": 122.42, "elements'_shares": {"O": 0.94, "Ti": 0.05}}, "conduction_edge": {"over_the_mean_potential_at_the_oxygen_cores_eV": 124.97, "elements'_shares": {"Ti": 0.93}}}, "changes": {"from": "anatase TiO₂, stress-free", "1000 over the mean static permittivity": {"r²SCAN+rVV10": 5.2, "PBEsol": 4.7, "LDA": 6.1, "methods_agree_on_the_sign": "yes"}, "the permittivity between fields of ±1 MV/cm along the most polarisable axis": {"r²SCAN+rVV10": 3.2, "PBEsol": 23.3, "LDA": -5.0, "methods_agree_on_the_sign": "no"}, "the gap, in eV": {"r²SCAN+rVV10": 0.01, "PBEsol": 0.0, "LDA": 0.08, "HSE06": -0.01, "dielectric-dependent hybrid": 0.29, "methods_agree_on_the_sign": "too close to tell"}}, "r²SCAN+rVV10_structure": {"cell_A": [[3.785, 3.817, 0.022], [3.77, -3.803, 0.073], [-0.124, 0.068, -10.565]], "fractional_positions": {"Ti": "0.9966 0.4748 0.5165; 0.2677 0.2590 0.2779; 0.0150 0.0294 0.9810; 0.2271 0.7453 0.7535; 0.7389 0.2476 0.7524", "Ta": "0.4912 0.9766 0.5167; 0.5041 0.5153 0.9844", "Sr": "0.7855 0.7566 0.2470", "O": "0.0882 0.5235 0.3442; 0.0051 0.4732 0.7114; 0.9722 0.9767 0.7865; 0.5293 0.0622 0.3363; 0.2231 0.2775 0.9631; 0.1899 0.1798 0.4770; 0.4716 0.0087 0.7086; 0.0729 0.0762 0.1705; 0.2487 0.7136 0.5661; 0.2555 0.7717 0.9405; 0.5124 0.5163 0.7893; 0.7256 0.2444 0.5637; 0.7577 0.7569 0.0208; 0.7311 0.7181 0.4864; 0.7318 0.2427 0.9400; 0.4589 0.4539 0.1661"}}, "notes_on_the_results": {"doubts": ["In PBEsol a field of 1 MV/cm polarises it over 50% more than its static permittivity would, so it's probably driven into or near another form, and may not come back.", "In r²SCAN+rVV10, PBEsol and the LDA the cell is polar, so its permittivity may be a frozen ferroelectric's, and far from that at room temperature."]}, "run_times": ["a search with the learned potential PET-MAD (24 atoms): 168 s on 16 vCPUs (AMD EPYC).", "a search with the learned potential PET-MAD (24 atoms): 282 s on 32 vCPUs (AMD EPYC).", "PBEsol relaxation in VASP, 7 runs (24 atoms): 254 to 639 s each on 16 vCPUs (AMD EPYC, Intel Xeon).", "PBEsol forces on displaced atoms in VASP, 6 runs (24 atoms): 1,241 to 1,856 s each on 16 vCPUs (AMD EPYC).", "r²SCAN+rVV10 relaxation in VASP, 3 runs (24 atoms): 1,112 to 1,348 s each on 16 vCPUs (AMD EPYC).", "PBEsol permittivity and Born charges by perturbation theory in VASP, 2 runs (24 atoms): 561 to 660 s each on 16 vCPUs (AMD EPYC).", "r²SCAN+rVV10 forces on displaced atoms in VASP, 7 runs (24 atoms): 703 to 1,499 s each on 16 vCPUs (AMD EPYC, Intel Xeon).", "r²SCAN+rVV10 relaxation under constant forces in VASP, 2 runs (24 atoms): 1,082 to 1,126 s each on 16 vCPUs (AMD EPYC).", "r²SCAN+rVV10 levels on a fine mesh in VASP (24 atoms): 656 s on 16 vCPUs (AMD EPYC).", "PBEsol relaxation under constant forces in VASP, 2 runs (24 atoms): 255 to 310 s each on 16 vCPUs (AMD EPYC, Intel Xeon).", "PBEsol levels on a fine mesh in VASP, 2 runs (24 atoms): 267 to 433 s each on 16 vCPUs (AMD EPYC, Intel Xeon).", "LDA relaxation in VASP (24 atoms): 1,057 s on 16 vCPUs (AMD EPYC).", "LDA forces on displaced atoms in VASP, 5 runs (24 atoms): 201 to 608 s each on 16 vCPUs (AMD EPYC, Intel Xeon).", "LDA permittivity and Born charges by perturbation theory in VASP (24 atoms): 529 s on 16 vCPUs (AMD EPYC).", "LDA relaxation under constant forces in VASP, 2 runs (24 atoms): 190 to 209 s each on 16 vCPUs (AMD EPYC).", "LDA levels on a fine mesh in VASP (24 atoms): 240 s on 16 vCPUs (Intel Xeon).", "HSE06 single point in VASP (24 atoms): 1,752 s on 32 vCPUs (AMD EPYC).", "dielectric-dependent hybrid single point in VASP (24 atoms): 629 s on 32 vCPUs (AMD EPYC)."]}